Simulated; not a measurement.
{"formula": "Sc3CoSn2", "space_group": "Pnma", "property": "relaxed structure and formation energy", "method": {"name": "r²SCAN", "program": "dft", "known_error": "On magnetic metals in our tests, it missed measured formation enthalpies by 0.08 eV per atom and volumes by 2% on average. Its competing phases and elements may have used any of our builds. Put on one zero, their energies agreed within 0.13 meV per atom in nine of ten, but about one magnetic run in fifty ended in another state."}, "notes": ["A learned potential took the relaxation's first steps, and DFT finished it. No distortion of lower symmetry was looked for, except any that an order of spins or orbitals brings, so the crystal may be unstable against one.", "The values with spin–orbit coupling rest on a further run, with no atom moved and the spins started along c. All the others leave it out.", "The hull is built from a list of measured and predicted phases of these elements, in the same method. Most of those were relaxed by a learned potential and then loosely by DFT, which in a few left the potential's cell as it was.", "In our tests the cohesive energies of 22 transition metals missed by 0.4 eV per atom on average, and a compound carries its elements' errors in proportion.", "The states at the Fermi level are averaged over about 0.1 eV.", "A label such as Sc1 counts that element's sites, in the structure's order.", "The formation energy is relative to hcp Sc (ferromagnetic in r²SCAN, unlike the real metal; the moments lower that metal by about 40 meV per Sc atom), ferromagnetic fcc Co (lower in r²SCAN than its usual form) and grey Sn.", "Our list of phases has no other structure of this formula, so none was compared.", "r²SCAN puts the magnetic metals Cr, Fe and Co too low in energy beside many of their compounds, so one that has been made can seem unstable, most of all where that element is among its competing phases. In our tests, the formation energies of CoSb, Co₂P, Zr₂Co, HfCo₂, FeGe, FeSi and Cr₃Si lay about 0.1 to 0.2 eV per atom above measured ones, but those of Pt's alloys with Cr or Fe (CrPt₃, FePt, FePt₃ and Fe₃Pt) lay about as far below. r²SCAN puts grey tin, the reference for Sn, about 0.1 eV per atom too far below white tin, the metal (against the real difference in Mehl et al., arXiv:2010.07168). So a metal's formation energy can be about 0.1 eV too high for each Sn atom, as our fit to measured intermetallics also finds, with a wide scatter. That changes its energy above the hull only where elemental Sn is a competing phase.", "r²SCAN can give a metal moments that are too large, or that the real one lacks, and can choose the wrong order."], "caution": "Some of these results are doubtful; see the notes after them.", "values": {"formation_energy_eV_per_atom": -0.568, "energy_above_hull_meV_per_atom": 55, "cohesive_energy_eV_per_atom": 4.46, "band_gap_eV": 0.0, "states_at_fermi_level_per_eV_per_atom": 0.41, "unenhanced_sommerfeld_coefficient_mJ_per_K2_per_mol_of_atoms": 0.96, "density_g_per_cm3": 5.65, "volume_Å3_per_atom": 21.11, "magnetic_order": "antiferromagnetic", "kind_of_order_is_decided_in_this_method": false, "net_moment_μB_per_formula_unit": 0.0, "formation_energy_with_spin_orbit_eV_per_atom": -0.57, "band_gap_with_spin_orbit_eV": 0.0, "states_at_fermi_level_with_spin_orbit_per_eV_per_atom": 0.41, "dimensions_of_bonding": 3, "is_polar": false, "nearest_neighbours_Å": {"Co–Sn": 2.59, "Sc–Co": 2.63}, "neighbours": {"Sc1": "1 Co at 2.63 Å, 5 Sn (2 at 2.96, 2 at 2.98 and 1 at 3.03 Å) and 4 Sc (1 at 3.52, 2 at 3.60 and 1 at 3.67 Å)", "Sc2": "2 Co at 2.86 Å, 5 Sn at 3.00 to 3.18 Å and 5 Sc (1 at 3.04, 2 at 3.37 and 2 at 3.60 Å)", "Sc3": "3 Co (2 at 2.88 and 1 at 3.05 Å), 5 Sn (2 at 2.90, 1 at 2.96 and 2 at 3.06 Å) and 5 Sc at 3.04 to 3.67 Å", "Co": "4 Sn (1 at 2.59, 2 at 2.65 and 1 at 3.10 Å) and 6 Sc at 2.63 to 3.05 Å", "Sn1": "3 Co (2 at 2.65 and 1 at 3.10 Å) and 7 Sc at 2.90 to 3.07 Å", "Sn2": "1 Co at 2.59 Å and 8 Sc at 2.96 to 3.18 Å"}, "shortest_distances_of_other_pairs_Å": {"Sn–Sn": 3.92}, "lowest_mixture_of_other_formulas": [{"formula": "Sc5Sn3", "space_group": "P6_3/mcm", "share_of_atoms": 0.667, "formation_energy_eV_per_atom": -0.753, "structure_is_from": "the Materials Project"}, {"formula": "ScCo2Sn", "space_group": "Fm-3m", "share_of_atoms": 0.333, "formation_energy_eV_per_atom": -0.364, "structure_is_from": "the Materials Project"}], "energy_above_that_mixture_meV_per_atom": 55}, "structure": {"cell": {"a": 11.463, "b": 4.366, "c": 10.126}, "sites": [["Sc", "4c", 0.0536, 0.25, 0.1425], ["Sc", "4c", 0.2405, 0.25, 0.803], ["Sc", "4c", 0.3544, 0.25, 0.0737], ["Co", "4c", 0.119, 0.25, 0.391], ["Sn", "4c", 0.0011, 0.25, 0.667], ["Sn", "4c", 0.3223, 0.25, 0.5031]], "relaxed_in": "r²SCAN", "before_relaxation": {"source": "a guess, made by putting other elements into a known structure and scaling its cell", "space_group": "Pnma", "cell": {"a": 11.374, "b": 4.339, "c": 10.278}, "sites": [["Sc", "4c", 0.0553, 0.25, 0.1428], ["Sc", "4c", 0.2373, 0.25, 0.8], ["Sc", "4c", 0.3564, 0.25, 0.0702], ["Co", "4c", 0.1127, 0.25, 0.398], ["Sn", "4c", 0.0009, 0.25, 0.6706], ["Sn", "4c", 0.3216, 0.25, 0.5026]]}}, "notes_on_the_results": {"notes": ["The magnetic order is undecided, since the lowest states are too close to rank with confidence."]}, "run_times": {"relaxation_and_ground_state": ["The learned potential PET-OMat, first guess at the structure, which DFT may not use (24 atoms): 12 s on 4 vCPUs (AMD EPYC).", "r²SCAN single point, 2 runs (24 atoms): 33 s (72 k-points, light settings) and 67 s (20 k-points, spin-polarised) on 4 vCPUs (Intel Xeon).", "r²SCAN single point, 15 runs (spin-polarised): from 14 s (24 atoms, 72 k-points, light settings) to 3.2 min (24 atoms, 192 k-points) on 16 vCPUs, summing to 16 min.", "r²SCAN relaxation, 2 runs (24 atoms, spin-polarised): 93 s (84 k-points, 6 steps) and 4.2 min (192 k-points, 5 steps) on 16 vCPUs (Intel Xeon).", "r²SCAN single point with band energies (24 atoms, 192 k-points, bands at 117 k-points, spin-polarised): 4.4 min on 16 vCPUs (Intel Xeon).", "r²SCAN single point with density of states (24 atoms, 63 k-points, 504-point k-mesh for the density of states, spin-polarised): 86 s on 16 vCPUs (AMD EPYC).", "r²SCAN+SOC single point with density of states (24 atoms, 63 k-points, 504-point k-mesh for the density of states): 6.1 min on 16 vCPUs (Intel Xeon).", "Together these used 9.0 vCPU-hours."]}}